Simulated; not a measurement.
{"formula": "TiCrRuGa", "space_group": "F-43m", "property": "Mössbauer parameters", "of": {"nucleus": "99Ru"}, "method": {"name": "r²SCAN", "program": "dft", "known_error": "In our tests its isomer shifts missed 11 measured ones by 0.06 mm/s on average, of a range of 1.9."}, "notes": ["The parameters are for atoms at rest. Velocities are for the γ ray of 89.4 keV.", "The hyperfine field rests on the calculated magnetic order, leaves out its orbital and dipolar parts, which can be as large, and isn't given as a value. In our tests on two oxides, with parallel spins, it was 0.9 and 2.9 times the measured one.", "The isomer shift is against Ru metal, from the density at the nucleus by a straight line that is fitted to the measured shifts of 11 sites. Four of those are complex ions, which we calculated in salts of our own choice.", "The remaining notes are on the crystal's structure and ground state.", "r²SCAN can give a metal moments that are too large, or that the real one lacks, and can choose the wrong order."], "structure": {"cell": {"a": 6.089}, "sites": [["Ti", "4a", 0, 0, 0], ["Cr", "4c", 0.25, 0.25, 0.25], ["Ru", "4d", 0.75, 0.75, 0.75], ["Ga", "4b", 0.5, 0.5, 0.5]], "relaxed_in": "r²SCAN", "starting_structure": "a calculated one from the Open Quantum Materials Database"}, "values": {"sites": {"Ru": {"isomer_shift_mm_per_s": -0.28, "quadrupole_coupling_mm_per_s": 0, "contact_hyperfine_field_T": null}}}, "ground_state": {"method": "r²SCAN", "program": "dft", "energy_above_hull_meV_per_atom": 0, "magnetic_order": "ferromagnetic"}, "notes_on_the_results": {"notes": ["At Ru the calculation gives a contact hyperfine field of −38.8 T, counted as positive along the crystal's net spin moment.", "By Löwdin's projections, Ru's d orbitals hold 7.46 electrons. These counts move charge from anions to cations, so they compare only between sites with like neighbours, and to about 0.03 electron."]}, "run_times": {"this_property": ["r²SCAN single point with electric field gradients (4 atoms, 26×26×26 k-mesh, spin-polarised): 40 s on 16 vCPUs (AMD EPYC).", "r²SCAN single point with electric field gradients (4 atoms, 19×19×19 k-mesh, spin-polarised): 76 s on 4 vCPUs (AMD EPYC).", "r²SCAN single point (4 atoms, 16×16×16 k-mesh, spin-polarised): 54 s on 4 vCPUs (AMD EPYC).", "Together these used 19 vCPU-minutes."]}}